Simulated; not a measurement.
{"formula": "CsRbMoO4", "space_group": "P2_1/m", "property": "effective masses", "method": {"name": "r²SCAN without spin–orbit coupling or phonons, as the bare bands' conductivity masses, averaged over each edge's carriers at 300 K", "program": "The DFT code and BoltzTraP2 26.3.1"}, "notes": ["A carrier's mass is the harmonic mean over directions.", "The distance to the next band is the least at one k-point, among the states within 0.1 eV of the edge.", "Values are capped at 50 mₑ. A heavier mass is only rough, and the interpolation's noise can make it far too light.", "Coordinates of k are in the reciprocal axes of the conventional cell.", "The remaining notes are on the crystal's structure and ground state.", "In a wide-gap oxide of Ti, V, Nb, Ta, Mo or W, the gap in r²SCAN is typically 0 to 15% below the measured edge of absorption, by our tests."], "caution": "Some of these results are doubtful; see the notes after them.", "values": {"electron_mass_mₑ": 6.5, "electron_masses_by_direction_mₑ": {"along b": 4.7, "at 17° from the normal to the bc plane": 6.9, "at 17° from c": 9.8}, "electron_density_of_states_mass_mₑ": 9.1, "effective_density_of_conduction_states_at_300_K_per_cm3": 6.9e+20, "conduction_bottom_at": "zone-boundary point k = (0.5, 0, 0)", "distance_to_the_next_conduction_band_eV": 0.0, "hole_mass_mₑ": 8.6, "hole_masses_by_direction_mₑ": {"along a": 5.1, "along b": 7.1, "normal to the ab plane": "over 50"}, "hole_density_of_states_mass_mₑ": 8.8, "effective_density_of_valence_states_at_300_K_per_cm3": 6.5e+20, "valence_top_at": "zone-boundary point k = (0.5, 0, −0.5)", "distance_to_the_next_valence_band_eV": 0.0}, "structure": {"cell": {"a": 5.749, "b": 6.367, "c": 8.507, "beta": 104.69}, "sites": [["Cs", "2e", 0.1525, 0.25, 0.1163], ["Rb", "2e", 0.7919, 0.25, 0.4697], ["Mo", "2e", 0.4068, 0.25, 0.7392], ["O", "2e", 0.3105, 0.25, 0.5219], ["O", "2e", 0.725, 0.25, 0.7944], ["O", "4f", 0.2925, 0.0216, 0.8102]], "relaxed_in": "r²SCAN", "starting_structure": "a calculated one from the Alexandria database"}, "ground_state": {"method": "r²SCAN", "program": "dft", "energy_above_hull_meV_per_atom": 26, "magnetic_order": "none"}, "notes_on_the_results": {"notes": ["Holes, whose edge lies at the zone-boundary point k = (0.5, 0, −0.5): 5.11 mₑ along a, 7.14 along b and 70 normal to the ab plane, with a harmonic mean of 8.58. Their density-of-states mass, with all bands and valleys, is 8.80 mₑ. At the edge's own wavevector, the next band lies 0.05 eV lower. Among the states within 0.1 eV of the edge, that vertical distance falls to zero."], "on_the_method": {"known_error": "We have no test on bands as narrow as its electrons' and holes', whose masses depend strongly on the functional, and whose real carriers often hop as small polarons."}}, "run_times": {"this_property": ["r²SCAN single point with band energies, 5 runs (14 atoms, 30 k-points): from 11 s (bands at 63 k-points) to 41 s (bands at 320 k-points) on 16 vCPUs (Intel Xeon), summing to 1.7 min.", "BoltzTraP2, band interpolation and Boltzmann transport (14 atoms, 12 bands, 405 irreducible k-points): 6 s on 4 vCPUs (AMD EPYC).", "Together these used 27 vCPU-minutes."]}}